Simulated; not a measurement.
{"formula": "BaGa2Sb2", "space_group": "Pnma", "property": "surface energy and band edges", "of": {"face": "(1 0 0)", "terminations": ["GaSb, with Sb at 0.23 Å beneath it as cut", "Sb, with Ga at 0.28 Å beneath it as cut"]}, "method": {"name": "r²SCAN+rVV10 on a slab, with HSE06 for the band edges that are marked so", "program": "dft", "known_error": "In our tests on ten faces, ionisation energies were on average 0.4 eV off in HSE06 and 0.8 in r²SCAN, and up to 1.1 and 1.7 too low (MgO), and seven faces' affinities 0.3 and 0.4 eV off on average, and up to 0.9 and 1.2; the surface energy is untested."}, "notes": ["The cut breaks 4.4 Ba–Sb (3.53 to 3.79 Å) and 4.4 Ga–Sb (2.66 to 2.70 Å) bonds per nm², for the two new faces together.", "The slab's two sides differ, so its energy and stress are their means, and any pair of numbers is in the order of the terminations.", "The slab is bare and stoichiometric. A learned potential (PET-OMat) chose its cut and starting positions, from which r²SCAN+rVV10 relaxed it, with its middle held. A reconstruction may have been missed.", "The values leave out spin–orbit coupling."], "caution": "The crystal's structure or ground state is in some doubt; see the notes after the results.", "structure": {"cell": {"a": 25.543, "b": 4.437, "c": 10.262}, "sites": [["Ba", "4c", 0.0382, 0.25, 0.2198], ["Ba", "4c", 0.2926, 0.25, 0.9492], ["Ga", "4c", 0.0349, 0.25, 0.6036], ["Ga", "4c", 0.0791, 0.25, 0.8214], ["Ga", "4c", 0.2848, 0.25, 0.2972], ["Ga", "4c", 0.3181, 0.25, 0.5314], ["Sb", "4c", 0.171, 0.25, 0.6995], ["Sb", "4c", 0.1857, 0.25, 0.1854], ["Sb", "4c", 0.4212, 0.25, 0.4725], ["Sb", "4c", 0.4302, 0.25, 0.9797]], "relaxed_in": "r²SCAN+rVV10", "starting_structure": "a measured one from the Crystallography Open Database", "slab": {"atoms": 80, "thickness_A": 51.1, "surface_cell": {"a": 4.44, "b": 10.26, "gamma": 90.0}}}, "values": {"mean_surface_energy_J_per_m2": 0.58, "ionisation_energy_eV": [4.63, 4.61], "electron_affinity_eV": [4.38, 4.37], "ionisation_energy_hse06_eV": [4.66, 4.66], "electron_affinity_hse06_eV": [4.23, 4.23], "mean_tensile_surface_stress_averaged_over_directions_N_per_m": 0.6, "outer_atoms_move_out_from_slab_middle_A": [{"Ga": -0.55, "Sb": 0.11}, {"Sb": 0.2}]}, "ground_state": {"method": "r²SCAN+rVV10", "program": "dft", "energy_above_hull_meV_per_atom": 0, "magnetic_order": "none"}, "notes_on_the_results": {"notes": ["Another cut of this face gives 0.57 J/m².", "The remaining notes are on the crystal's structure and ground state.", "Learned potentials relaxed some other structures of this formula and put them higher, and DFT didn't calculate them, so one may still be lower.", "The ground state's band edges weren't searched for again with spin–orbit coupling, so its gap with that may be too wide.", "In r²SCAN+rVV10, a gap as narrow as this crystal's is often half the real one, or less."]}, "run_times": {"this_property": ["The learned potential PET-OMat, first guess at the structure, which DFT may not use (40 atoms): 13 s on 4 vCPUs (AMD EPYC).", "The learned potential PET-OMat, screening and relaxations of candidate slabs, 4 runs: from 2.6 min (at most 128 atoms, 1 face) to 9.2 min (at most 128 atoms, 13 faces) on 16 vCPUs (AMD EPYC), summing to 20 min.", "r²SCAN+rVV10 single point, 15 runs: from 17 s (40 atoms, 8 k-points, cell with vacuum) to 7.2 min (120 atoms, 26 k-points, cell with vacuum) on 16 vCPUs, summing to 33 min.", "r²SCAN+rVV10 relaxation in a fixed cell, 9 runs (cell with vacuum): from 38 s (40 atoms, 15 k-points, 6 steps) to 8.2 min (120 atoms, 18 k-points, 7 steps) on 16 vCPUs, summing to 31 min.", "r²SCAN+rVV10 single point with band energies, 6 runs: from 17 s (40 atoms, 18 k-points, bands at 1 k-point) to 15 min (200 atoms, 6 k-points, bands at 9 k-points, cell with vacuum) on 16 vCPUs (AMD EPYC), summing to 35 min.", "HSE06 single point with band energies (40 atoms, 6 k-points, bands at 3 k-points): 54 s on 32 vCPUs (AMD EPYC).", "HSE06 single point with band energies, 4 runs (40 atoms, 6 k-points): from 1.9 min to 2.2 min (both of those: bands at 8 k-points) on 32 vCPUs (AMD EPYC), summing to 8.2 min.", "HSE06 single point, 3 runs (cell with vacuum): from 3.0 min (40 atoms, 8 k-points) to 13 min (80 atoms, 5 k-points) on 16 vCPUs (AMD EPYC), summing to 19 min.", "Together these used 41 vCPU-hours.", "These runs were for 4 cuts of its faces together."]}}